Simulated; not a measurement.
{"material": "amorphous Al₆₁B₃₉ oxide", "nominal_atomic_percent": {"Al": 24.4, "B": 15.6, "O": 60.0}, "how_its_cells_were_made": "The learned potential PET-MAD-S 1.6 cooled 6 melts of about 100 atoms (starting temperature 3300 to 3700 K) at 90 to 100 K/ps, with its pressure corrected to DFT's, to 45% of their starting temperature, and then to 300 K in a few ps. VASP, in r²SCAN+rVV10 without spin, then relaxed each glass's atoms and volume at 0 K. Springs kept the hot anions from pairing. So fast a quench leaves more disorder than a real glass has, and the composition may really crystallise or unmix.", "cell": "Number 1 of 6. One cell's values scatter about the glass's.", "atoms_in_the_cell": {"Al": 24, "B": 16, "O": 60}, "structure": {"method": "A learned potential's quench, last relaxed in r²SCAN+rVV10 by our DFT code.", "cubic_cell_side_angstrom": 10.412, "positions_angstrom": {"Al": [[5.34, 1.9, 8.49], [9.2, 6.13, 3.42], [3.23, 9.35, 9.08], [0.3, 2.64, 6.87], [1.98, 10.29, 6.13], [3.9, 3.98, 9.07], [9.57, 4.01, 9.12], [6.63, 5.11, 8.15], [3.36, 2.66, 6.22], [0.35, 7.02, 0.34], [0.68, 1.4, 1.7], [5.82, 10.15, 2.83], [8.8, 3.16, 4.27], [4.33, 7.89, 3.64], [5.95, 2.71, 4.88], [9.51, 0.14, 5.43], [2.69, 6.13, 1.98], [6.99, 6.68, 5.26], [1.77, 5.12, 7.04], [4.6, 5.45, 5.65], [9.43, 5.06, 6.59], [0.9, 8.75, 3.29], [7.13, 9.72, 9.32], [0.39, 7.65, 5.58]], "B": [[2.83, 6.53, 9.44], [8.38, 8.62, 6.92], [6.36, 7.22, 10.2], [6.78, 7.41, 2.3], [10.36, 1.26, 9.36], [6.31, 2.64, 1.03], [1.57, 9.42, 1.16], [4.29, 0.5, 4.56], [9.39, 5.15, 0.63], [8.95, 0.35, 3.18], [8.01, 0.78, 1.36], [4.9, 0.72, 0.26], [4.64, 4.44, 1.29], [7.01, 0.93, 6.92], [0.7, 4.03, 2.85], [9.79, 9.11, 8.94]], "O": [[2.26, 9.57, 0.07], [8.0, 0.32, 6.31], [6.07, 8.48, 9.8], [2.64, 9.88, 7.59], [7.33, 8.05, 6.36], [5.64, 3.73, 8.59], [2.78, 5.31, 8.68], [8.35, 4.82, 8.02], [0.65, 1.71, 10.41], [7.89, 0.1, 0.19], [6.14, 1.91, 6.49], [2.77, 7.63, 2.95], [9.63, 8.82, 6.3], [9.76, 9.75, 3.8], [3.32, 1.01, 5.4], [7.54, 6.96, 3.36], [9.46, 3.39, 5.88], [7.58, 10.35, 2.69], [3.76, 3.97, 0.36], [6.15, 5.54, 6.51], [1.82, 3.37, 6.21], [10.3, 10.35, 8.99], [3.67, 2.51, 7.98], [0.37, 4.23, 7.82], [8.6, 5.88, 5.22], [0.53, 0.94, 6.19], [7.36, 2.03, 1.57], [8.72, 4.02, 0.35], [2.17, 6.55, 0.28], [9.77, 2.2, 8.51], [6.64, 0.63, 8.23], [5.59, 1.94, 10.4], [1.5, 5.05, 2.54], [10.32, 7.99, 9.38], [8.45, 8.96, 8.32], [4.86, 0.22, 1.48], [0.08, 7.25, 3.91], [6.16, 6.15, 9.42], [3.42, 7.6, 8.95], [5.84, 3.8, 1.53], [3.03, 5.83, 6.1], [4.33, 5.55, 2.02], [1.01, 2.72, 2.73], [4.51, 3.64, 5.31], [0.43, 6.25, 6.57], [7.17, 3.61, 4.2], [9.41, 0.83, 1.89], [10.33, 5.43, 10.02], [0.68, 8.38, 1.49], [6.95, 6.99, 1.04], [4.4, 9.62, 4.16], [5.75, 8.33, 2.6], [9.49, 6.18, 1.56], [9.81, 4.34, 3.36], [1.56, 10.32, 2.25], [1.53, 8.97, 5.06], [5.32, 1.25, 4.02], [8.95, 1.41, 4.18], [4.44, 0.28, 9.46], [5.21, 6.77, 4.65]]}}, "density": {"method": "The volume that VASP's r²SCAN+rVV10 gave after the learned potential's quench.", "known_error": "It was 4% from the measured density (root mean square) in 45 oxide glasses and dense films.", "g_per_cm3": 2.62}, "thermal_conductivity": {"method": "Calculated by the harmonic theory of Allen and Feldman, in r²SCAN+rVV10 without spin, by our plane-wave PAW DFT code. That relaxed the cell's atoms again at its volume, to 0.003 eV/Å, and found its force constants by perturbation theory, at 500 eV and Γ. They were interpolated to 4×4×4 wavevectors, with the long-ranged forces of the Born charges. A mode's diffusivity sums its couplings to the others by the heat flux, and we gave that sum's delta function a Gaussian's standard deviation of 1.7 meV, which is four spacings of the lower half of the modes. The modes have Bose–Einstein statistics, and the structure is frozen at every temperature. Anharmonicity, the long free paths of sound waves, any electrons' heat and a film's interfaces are left out.", "known_error": "It usually reads low, and it failed its check on films. For about 55 bulk oxide glasses at room temperature, it gave a median 0.8 of the measured value, and 0.65 to 1.1 for eight in ten. About a quarter of those were measured as diffusivities, which we multiplied by our own heat capacities. For 19 oxide and nitride films the median was 0.8 too, but that range was 0.5 to 1.6, and it predicted the changes between one laboratory's films no better than assuming none. In–Zn and In–Ga–Zn oxides read 0.45 to 0.75, and no oxide of Hf or Zr could be checked. Other temperatures are nearly unchecked, and the cold values can be much lower still, as Si₃N₄'s was at 100 K.", "at_300_k_w_per_m_k": 1.05, "along_x_y_and_z_at_300_k_w_per_m_k": [0.979, 1.13, 1.04], "by_temperature_w_per_m_k": {"100 K": 0.463, "150 K": 0.684, "200 K": 0.846, "250 K": 0.964, "300 K": 1.05, "400 K": 1.16, "500 K": 1.23, "600 K": 1.27}}, "dielectric_response": {"method": "Perturbation theory in r²SCAN+rVV10 by our DFT code, on a shifted 2×2×2 mesh, with the ions' part from the harmonic modes at Γ. One soft mode can dominate that part in a cell.", "known_error": "These weren't themselves checked against measurements. In 356 oxide cells both constants were a median 2% above those of a method in VASP, whose static constant erred by about 25% against measured oxides. That one was 1.6 to 1.8 times too high for five of nine films with much La or Zr, and only 0.4 to 0.6 of the four highest measured constants, those of Nb₂O₅, SrTa₂O₆, LaLuO₃ and a bismuth borate.", "electronic_dielectric_constant": 2.53, "static_dielectric_constant": 5.97, "mean_born_charges_e": {"Al": 2.76, "B": 2.2, "O": -1.69}}, "run_times": ["r²SCAN+rVV10 relaxation, perturbation theory with a field and Allen–Feldman sums in our DFT code (100 atoms): 333 s on 16 vCPUs (AMD EPYC)."]}